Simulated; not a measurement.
{"series": "Defects on O's site in Al2O3, at a charge of −2, as scatterers of heat", "what_changes": "the guest", "about": "These values are gathered from the members' own records, and the series may have further members that aren't given here. A pair of members is compared in the methods that have both. The methods disagree on it if two put it in opposite orders, each by more than any stated margin, and it's otherwise too close to tell if one is within that margin. Signs are counted likewise. A percentage is null where the mean size is within the margin. Agreement between methods doesn't show that they're right.", "quantities": [{"quantity": "the thermal resistivity that 1e20 defects per cm³ add at 300 K, in m K/kW", "methods_and_checks": ["Each value is from VASP's force constants in that method, our T-matrix for one defect, and phono3py's Boltzmann equation, with our own sum over the three lowest branches. HSE06 and PBEsol take part of their force constants from r²SCAN, so the three aren't independent. Scattering by free carriers is left out, and for dopants that give them the measured added resistivity is typically four times r²SCAN's. For other impurities r²SCAN's is typically off by a factor of 1.6, either way. Both missed our pass mark of 1.5. Defects nearly always lower the conductivity, so the tally of signs says little here."], "members": [{"member": "H", "note": "In r²SCAN the guest has moved 1.2 Å off the site of the O that it replaces, so it isn't a plain substitution, and is more like an interstitial beside a vacancy.", "r²SCAN": 13.8, "HSE06": 13.8, "PBEsol": 16.1}, {"member": "C", "r²SCAN": 4.16, "HSE06": 4.27, "PBEsol": 4.38}], "agreement": {"all methods": {"on_each_member's_sign": {"agree": 2, "disagree": 0}, "on_each_pair's_order": {"agree": 1, "disagree": 0}}, "HSE06 against r²SCAN": {"on_each_member's_sign": {"agree": 2, "disagree": 0}, "on_each_pair's_order": {"agree": 1, "disagree": 0}, "mean_difference": 0.055, "mean_absolute_difference_as_percent_of_the_mean_size": 0.6, "mean_absolute_difference_in_changes_between_members_as_percent_of_their_mean_size": 1.1}, "PBEsol against r²SCAN": {"on_each_member's_sign": {"agree": 2, "disagree": 0}, "on_each_pair's_order": {"agree": 1, "disagree": 0}, "mean_difference": 1.26, "mean_absolute_difference_as_percent_of_the_mean_size": 14.0, "mean_absolute_difference_in_changes_between_members_as_percent_of_their_mean_size": 21.6}}}, {"quantity": "the fall in the conductivity, as a mean over directions, at 300 K with 1e20 defects per cm³, in per cent", "methods_and_checks": ["Each value is from VASP's force constants in that method, our T-matrix for one defect, and phono3py's Boltzmann equation, with our own sum over the three lowest branches. HSE06 and PBEsol take part of their force constants from r²SCAN, so the three aren't independent. Scattering by free carriers is left out, and for dopants that give them the measured added resistivity is typically four times r²SCAN's. For other impurities r²SCAN's is typically off by a factor of 1.6, either way. Both missed our pass mark of 1.5. Defects nearly always lower the conductivity, so the tally of signs says little here."], "members": [{"member": "H", "note": "In r²SCAN the guest has moved 1.2 Å off the site of the O that it replaces, so it isn't a plain substitution, and is more like an interstitial beside a vacancy.", "r²SCAN": 34.9, "HSE06": 33.6, "PBEsol": 36.7}, {"member": "C", "r²SCAN": 13.9, "HSE06": 13.5, "PBEsol": 13.6}], "agreement": {"margin": 1.0, "all methods": {"on_each_member's_sign": {"agree": 2, "disagree": 0}, "on_each_pair's_order": {"agree": 1, "disagree": 0}}, "HSE06 against r²SCAN": {"on_each_member's_sign": {"agree": 2, "disagree": 0}, "on_each_pair's_order": {"agree": 1, "disagree": 0}, "mean_difference": -0.85, "mean_absolute_difference_as_percent_of_the_mean_size": 3.5, "mean_absolute_difference_in_changes_between_members_as_percent_of_their_mean_size": 4.3}, "PBEsol against r²SCAN": {"on_each_member's_sign": {"agree": 2, "disagree": 0}, "on_each_pair's_order": {"agree": 1, "disagree": 0}, "mean_difference": 0.75, "mean_absolute_difference_as_percent_of_the_mean_size": 4.3, "mean_absolute_difference_in_changes_between_members_as_percent_of_their_mean_size": 10.0}}}, {"quantity": "the guest's mean stiffness against being moved alone, as a change in per cent from that of the atom that it replaces", "methods_and_checks": ["Each value is from VASP's force constants in that method, our T-matrix for one defect, and phono3py's Boltzmann equation, with our own sum over the three lowest branches. HSE06 and PBEsol take part of their force constants from r²SCAN, so the three aren't independent. Scattering by free carriers is left out, and for dopants that give them the measured added resistivity is typically four times r²SCAN's. For other impurities r²SCAN's is typically off by a factor of 1.6, either way. Both missed our pass mark of 1.5."], "members": [{"member": "H", "note": "In r²SCAN the guest has moved 1.2 Å off the site of the O that it replaces, so it isn't a plain substitution, and is more like an interstitial beside a vacancy.", "r²SCAN": -61.0, "HSE06": -61.0, "PBEsol": -63.0}, {"member": "C", "r²SCAN": 70.0, "HSE06": 71.0, "PBEsol": 71.0}], "agreement": {"margin": 2.0, "all methods": {"on_each_member's_sign": {"agree": 2, "disagree": 0}, "on_each_pair's_order": {"agree": 1, "disagree": 0}}, "HSE06 against r²SCAN": {"on_each_member's_sign": {"agree": 2, "disagree": 0}, "on_each_pair's_order": {"agree": 1, "disagree": 0}, "mean_difference": 0.5, "mean_absolute_difference_as_percent_of_the_mean_size": 0.8, "mean_absolute_difference_in_changes_between_members_as_percent_of_their_mean_size": 0.8}, "PBEsol against r²SCAN": {"on_each_member's_sign": {"agree": 2, "disagree": 0}, "on_each_pair's_order": {"agree": 1, "disagree": 0}, "mean_difference": -0.5, "mean_absolute_difference_as_percent_of_the_mean_size": 2.3, "mean_absolute_difference_in_changes_between_members_as_percent_of_their_mean_size": 2.3}}}]}